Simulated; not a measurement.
{"formula": "SbO2", "space_group": "Pnna", "property": "band gap under pressure", "method": {"name": "r²SCAN, from cells of slightly less and more volume with the shape and atoms relaxed, at 0 K", "program": "dft", "known_error": "In our tests of r²SCAN on nine mostly stiff crystals without moments, the gap's dE/d ln V was on average 1.0 eV from the measured one and its dE/dP 7 meV per GPa, though a soft crystal's error per GPa can be many times that."}, "notes": ["The slopes leave out spin–orbit coupling, which can change them.", "The remaining notes are on the crystal's structure and ground state.", "The gap in r²SCAN is typically 20 to 30% too narrow, by our tests."], "caution": "Some of these results are doubtful; see the notes after them.", "values": {"gap_slope_with_pressure_meV_per_GPa": 46.8, "gap_slope_with_log_volume_eV": -5.68, "least_direct_gap_slope_with_log_volume_eV": -5.76, "hydrostatic_bulk_modulus_GPa": 121}, "measured": ["Measured on SbO2 (C2/c): bulk modulus 105 GPa (powder, 296 K, synchrotron XRD in a diamond anvil cell).", "Measured on Sb2O4 (β): bulk modulus 105 GPa."], "structure": {"cell": {"a": 5.505, "b": 11.863, "c": 4.84}, "sites": [["Sb", "4c", 0.25, 0, 0.2117], ["Sb", "4d", 0.6162, 0.25, 0.25], ["O", "8e", 0.0803, 0.0952, 0.9197], ["O", "8e", 0.139, 0.6906, 0.0029]], "relaxed_in": "r²SCAN", "starting_structure": "a calculated one from the Materials Project"}, "ground_state": {"method": "r²SCAN", "program": "dft", "energy_above_hull_meV_per_atom": 5, "band_gap_eV": 2.63, "band_gap_with_spin_orbit_eV": 2.63, "magnetic_order": "none"}, "notes_on_the_results": {"notes": ["With 2% less and more volume (steps of 0.02 in ln V), and the shape and atoms relaxed, the pressure changes by +2.54 and −2.31 GPa, which is a bulk modulus of 121 GPa. Each 1% of volume changes a by 0.25%, b by 0.33% and c by 0.41%.", "The r²SCAN gap changes by +112 meV when squeezed and by −115 meV when stretched, so dE/d ln V is −5.68 eV and dE/dP is 46.8 meV per GPa.", "The least direct gap changes by +114 meV when squeezed and by −117 meV when stretched, so its dE/d ln V is −5.76 eV and its dE/dP is 47.5 meV per GPa.", "Its elastic constants didn't settle whether the structure is mechanically stable, and these results are for it with its symmetry kept.", "The remaining notes are on the crystal's structure and ground state.", "The crystal lies 5 meV per atom above another structure of this formula, a measured one (COD 9005378) in space group C2/c."]}, "run_times": {"this_property": ["r²SCAN relaxation in a fixed cell, 6 runs (24 atoms, 120 k-points): from 10 s (1 step) to 28 s (5 steps) on 16 vCPUs (AMD EPYC), summing to 1.9 min.", "r²SCAN single point with band energies, 3 runs (24 atoms, bands at 34 k-points): from 9 s (32 k-points) to 10 s (36 k-points) on 16 vCPUs (AMD EPYC), summing to 29 s.", "Together these used 38 vCPU-minutes."]}}